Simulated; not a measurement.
{"formula": "Pt3Au2Ga8", "space_group": "Cmmm", "property": "Mössbauer parameters", "of": {"nucleus": "197Au"}, "method": {"name": "r²SCAN", "program": "dft", "known_error": "Those of linear gold(I) were 11 to 38% too small, and those of square-planar gold(III) up to 1.9 mm/s off, most of all where the measured one is near zero."}, "notes": ["Spin–orbit coupling is left out, which can move the gradients at and beside Pt and Au. In our tests it moved some heavy elements' by next to nothing, and Bi's in Bi₂Se₃ by over half.", "The line was fitted to shifts from −1.47 to +2.45 mm/s, so one outside that range may be further off."], "structure": {"cell": {"a": 8.566, "b": 12.447, "c": 4.245}, "sites": [["Pt", "2a", 0, 0, 0], ["Pt", "4h", 0.248, 0, 0.5], ["Au", "4i", 0, 0.2572, 0], ["Ga", "4j", 0, 0.1312, 0.5], ["Ga", "4j", 0, 0.3851, 0.5], ["Ga", "8p", 0.2443, 0.3761, 0]], "relaxed_in": "r²SCAN", "starting_structure": "a calculated one from the Alexandria database"}, "values": {"sites": {"Au": {"isomer_shift_mm_per_s": null, "quadrupole_splitting_mm_per_s": 0.85, "Vzz_1e21_V_per_m2": 7.96, "asymmetry": 0.13, "Vzz_axis": "along b"}}}, "ground_state": {"method": "r²SCAN", "program": "dft", "energy_above_hull_meV_per_atom": 105, "magnetic_order": "none"}, "notes_on_the_results": {"notes": ["The parameters are for atoms at rest. Velocities are for the γ ray of 77.3 keV. The splitting has the sign of eQVzz, for the ground level's tabulated quadrupole moment Q of +547 mb (Stone, IAEA, INDC(NDS)-0833, 2021).", "At Au the isomer shift comes out as +4.35 mm/s.", "By Löwdin's projections in the DFT code, Au's d orbitals hold 9.52 electrons, and dxy + dx²−y² − (dxz + dyz)/2 − dz² is +0.01, with z along the axis of Vzz. These counts move charge from anions to cations, so they compare only between sites with like neighbours, and to about 0.03 electron. A positive imbalance makes Vzz more positive, but uneven p orbitals, which aren't counted, often outweigh it.", "The isomer shift is against a source in Pt, from the density at the nucleus by a straight line that is fitted to the measured shifts of 12 sites. It misses those by nearly a fifth of their range, so the shift isn't given as a value.", "The remaining notes are on the crystal's structure and ground state.", "The crystal's relaxation began in space group P2/m with 13 atoms in the primitive cell, and ended within 0.03 Å of the higher symmetry of space group Cmmm."]}, "run_times": {"this_property": ["r²SCAN single point with electric field gradients (13 atoms, 864 k-points): 15 s on 16 vCPUs (AMD EPYC).", "r²SCAN single point with electric field gradients on a coarser k-mesh as a check (13 atoms, 384 k-points): 81 s on 4 vCPUs (Intel Xeon).", "r²SCAN single point (13 atoms, 384 k-points): 51 s on 16 vCPUs (Intel Xeon).", "Together these used 23 vCPU-minutes."]}}